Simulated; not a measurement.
{"formula": "GdNiSn", "space_group": "Pnma", "property": "magnetic moments under pressure", "method": {"name": "r²SCAN, from cells of slightly less and more volume with the shape and atoms relaxed, at 0 K", "program": "dft", "known_error": "In our tests of r²SCAN on three strongly magnetic metals, the net moment's fall with pressure was within 12% of the measured one in two of them, but three times too small in YFe₂, and in 29 crystals whose d ln m/d ln V was 1 or more, another meta-GGA found no magnetic order in half, and typically differed by a factor of two in the rest."}, "notes": ["The values leave out spin–orbit coupling.", "The remaining notes are on the crystal's structure and ground state.", "r²SCAN can choose the wrong magnetic order in a metal."], "caution": "The crystal's structure or ground state is in some doubt; see the notes after the results.", "values": {"log_moment_slope_with_log_volume": 0.05, "hydrostatic_bulk_modulus_GPa": 91.6}, "structure": {"cell": {"a": 7.243, "b": 4.476, "c": 7.641}, "sites": [["Gd", "4c", -0.0157, 0.25, 0.1994], ["Ni", "4c", 0.1975, 0.25, 0.5856], ["Sn", "4c", 0.3137, 0.25, 0.9129]], "relaxed_in": "r²SCAN", "starting_structure": "a measured one from the Crystallography Open Database"}, "ground_state": {"method": "r²SCAN", "program": "dft", "energy_above_hull_meV_per_atom": 0, "magnetic_order": "antiferromagnetic"}, "notes_on_the_results": {"notes": ["With 2% less and more volume (steps of 0.02 in ln V), and the shape and atoms relaxed, in the same magnetic order, the pressure changes by +1.92 and −1.75 GPa, which is a bulk modulus of 91.6 GPa. Each 1% of volume changes a by 0.42%, b by 0.34% and c by 0.24%.", "The integral of the spin density's size, which is 2.51 μB per atom, changes by −0.10% when squeezed and by +0.09% when stretched, so d ln m/d ln V is 0.05.", "The remaining notes are on the crystal's structure and ground state.", "Learned potentials relaxed some other structures of this formula and put them higher, and DFT didn't calculate them, so one may still be lower."]}, "run_times": {"this_property": ["r²SCAN relaxation in a fixed cell, 7 runs (24 atoms, 192 k-points, spin-polarised): from 76 s (1 step) to 3.4 min (5 steps) on 16 vCPUs (AMD EPYC), summing to 17 min."]}}